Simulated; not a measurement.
{"series": "Ions by the loss of H from CHX3, in the gas", "what_changes": "the ligand X", "about": "These values are gathered from the members' own records, and the series may have further members that aren't given here. A pair of members is compared in the methods that have both. The methods disagree on it if two put it in opposite orders, each by more than any stated margin, and it's otherwise too close to tell if one is within that margin. Signs are counted likewise. A percentage is null where the mean size is within the margin. Agreement between methods doesn't show that they're right.", "quantities": [{"quantity": "the threshold at 0 K of dissociative attachment, with the electron on what is lost, in eV", "methods_and_checks": ["A threshold is the least energy that an electron has to bring for the parts at rest, with no barrier or resonance calculated, and a negative one means that the step gives out energy. Single points in PySCF, in a triple-zeta basis with diffuse functions (quadruple zeta for CCSD(T)), on ωB97X-D3(BJ) structures, with a shared spin–orbit shift and, unless the value is vertical, zero-point energy. A member may never have been made. Each ion has the lowest form that any start reached. Other isomers weren't searched for, and may lie lower. Thresholds of attachment aren't checked against measurements."], "members": [{"member": "e⁻ + CHF3 → CF3 + H⁻ (X = F)", "ωB97M-V": 3.77, "PBE0-D3(BJ)": 3.74, "r²SCAN-D4": 3.58, "B2GP-PLYP-D3(BJ)": 3.91, "CCSD(T)": 3.82}, {"member": "e⁻ + CHCl3 → CCl3 + H⁻ (X = Cl)", "ωB97M-V": 3.18, "PBE0-D3(BJ)": 3.15, "r²SCAN-D4": 3.0, "B2GP-PLYP-D3(BJ)": 3.34, "CCSD(T)": 3.25}, {"member": "e⁻ + CHBr3 → CBr3 + H⁻ (X = Br)", "ωB97M-V": 3.22, "PBE0-D3(BJ)": 3.2, "r²SCAN-D4": 3.05, "B2GP-PLYP-D3(BJ)": 3.37, "CCSD(T)": 3.25}, {"member": "e⁻ + CHI3 → CI3 + H⁻ (X = I)", "ωB97M-V": 3.14, "PBE0-D3(BJ)": 3.11, "r²SCAN-D4": 2.95, "B2GP-PLYP-D3(BJ)": 3.29, "CCSD(T)": 3.13}], "agreement": {"margin": 0.05, "all methods": {"on_each_member's_sign": {"agree": 4, "disagree": 0}, "on_each_pair's_order": {"agree": 4, "disagree": 0, "too_close_to_tell": 2}}, "PBE0-D3(BJ) against ωB97M-V": {"on_each_member's_sign": {"agree": 4, "disagree": 0}, "on_each_pair's_order": {"agree": 4, "disagree": 0, "too_close_to_tell": 2}, "mean_difference": -0.0275, "mean_absolute_difference_as_percent_of_the_mean_size": 0.8, "mean_absolute_difference_in_changes_between_members_as_percent_of_their_mean_size": 1.6}, "r²SCAN-D4 against ωB97M-V": {"on_each_member's_sign": {"agree": 4, "disagree": 0}, "on_each_pair's_order": {"agree": 4, "disagree": 0, "too_close_to_tell": 2}, "mean_difference": -0.183, "mean_absolute_difference_as_percent_of_the_mean_size": 5.5, "mean_absolute_difference_in_changes_between_members_as_percent_of_their_mean_size": 3.6}, "B2GP-PLYP-D3(BJ) against ωB97M-V": {"on_each_member's_sign": {"agree": 4, "disagree": 0}, "on_each_pair's_order": {"agree": 4, "disagree": 0, "too_close_to_tell": 2}, "mean_difference": 0.15, "mean_absolute_difference_as_percent_of_the_mean_size": 4.5, "mean_absolute_difference_in_changes_between_members_as_percent_of_their_mean_size": 3.1}, "CCSD(T) against ωB97M-V": {"on_each_member's_sign": {"agree": 4, "disagree": 0}, "on_each_pair's_order": {"agree": 4, "disagree": 0, "too_close_to_tell": 2}, "mean_difference": 0.035, "mean_absolute_difference_as_percent_of_the_mean_size": 1.2, "mean_absolute_difference_in_changes_between_members_as_percent_of_their_mean_size": 13.5}}}, {"quantity": "the threshold at 0 K of dissociative ionisation, in eV", "methods_and_checks": ["A threshold is the least energy that an electron has to bring for the parts at rest, with no barrier or resonance calculated, and a negative one means that the step gives out energy. Single points in PySCF, in a triple-zeta basis with diffuse functions (quadruple zeta for CCSD(T)), on ωB97X-D3(BJ) structures, with a shared spin–orbit shift and, unless the value is vertical, zero-point energy. A member may never have been made. Each ion has the lowest form that any start reached. Other isomers weren't searched for, and may lie lower. The check that follows covers only the members that are marked as within it. On 16 measured thresholds of dissociative ionisation (of halomethanes, three hydrides and three carbonyls), ωB97M-V is off by a mean of 0.25 eV (2.1%), which passes the limit of 3% that was set beforehand, as do its trends."], "members": [{"member": "e⁻ + CHF3 → CF3⁺ + H + 2 e⁻ (X = F)", "note": "It's within the check.", "ωB97M-V": 13.44, "PBE0-D3(BJ)": 13.4, "r²SCAN-D4": 13.38, "B2GP-PLYP-D3(BJ)": 13.49, "CCSD(T)": 13.58}, {"member": "e⁻ + CHBr3 → CBr3⁺ + H + 2 e⁻ (X = Br)", "note": "It's within the check.", "ωB97M-V": 11.76, "PBE0-D3(BJ)": 11.6, "r²SCAN-D4": 11.51, "B2GP-PLYP-D3(BJ)": 11.62, "CCSD(T)": 11.8}, {"member": "e⁻ + CHI3 → CI3⁺ + H + 2 e⁻ (X = I)", "note": "It's within the check.", "ωB97M-V": 11.43, "PBE0-D3(BJ)": 11.18, "r²SCAN-D4": 11.06, "B2GP-PLYP-D3(BJ)": 11.14, "CCSD(T)": 11.31}], "agreement": {"margin": 0.05, "all methods": {"on_each_member's_sign": {"agree": 3, "disagree": 0}, "on_each_pair's_order": {"agree": 3, "disagree": 0}}, "PBE0-D3(BJ) against ωB97M-V": {"on_each_member's_sign": {"agree": 3, "disagree": 0}, "on_each_pair's_order": {"agree": 3, "disagree": 0}, "mean_difference": -0.15, "mean_absolute_difference_as_percent_of_the_mean_size": 1.2, "mean_absolute_difference_in_changes_between_members_as_percent_of_their_mean_size": 10.4}, "r²SCAN-D4 against ωB97M-V": {"on_each_member's_sign": {"agree": 3, "disagree": 0}, "on_each_pair's_order": {"agree": 3, "disagree": 0}, "mean_difference": -0.227, "mean_absolute_difference_as_percent_of_the_mean_size": 1.9, "mean_absolute_difference_in_changes_between_members_as_percent_of_their_mean_size": 15.4}, "B2GP-PLYP-D3(BJ) against ωB97M-V": {"on_each_member's_sign": {"agree": 3, "disagree": 0}, "on_each_pair's_order": {"agree": 3, "disagree": 0}, "mean_difference": -0.127, "mean_absolute_difference_as_percent_of_the_mean_size": 1.3, "mean_absolute_difference_in_changes_between_members_as_percent_of_their_mean_size": 16.9}, "CCSD(T) against ωB97M-V": {"on_each_member's_sign": {"agree": 3, "disagree": 0}, "on_each_pair's_order": {"agree": 3, "disagree": 0}, "mean_difference": 0.02, "mean_absolute_difference_as_percent_of_the_mean_size": 0.8, "mean_absolute_difference_in_changes_between_members_as_percent_of_their_mean_size": 12.9}}}, {"quantity": "the threshold at 0 K of dissociative attachment, with the electron on what remains, in eV", "methods_and_checks": ["A threshold is the least energy that an electron has to bring for the parts at rest, with no barrier or resonance calculated, and a negative one means that the step gives out energy. Single points in PySCF, in a triple-zeta basis with diffuse functions (quadruple zeta for CCSD(T)), on ωB97X-D3(BJ) structures, with a shared spin–orbit shift and, unless the value is vertical, zero-point energy. A member may never have been made. Each ion has the lowest form that any start reached. Other isomers weren't searched for, and may lie lower. Thresholds of attachment aren't checked against measurements."], "members": [{"member": "e⁻ + CHF3 → CF3⁻ + H (X = F)", "ωB97M-V": 2.69, "PBE0-D3(BJ)": 2.82, "r²SCAN-D4": 2.76, "B2GP-PLYP-D3(BJ)": 2.77, "CCSD(T)": 2.77}, {"member": "e⁻ + CHBr3 → CBr3⁻ + H (X = Br)", "ωB97M-V": 1.69, "PBE0-D3(BJ)": 1.62, "r²SCAN-D4": 1.46, "B2GP-PLYP-D3(BJ)": 1.63, "CCSD(T)": 1.59}, {"member": "e⁻ + CHI3 → CI3⁻ + H (X = I)", "ωB97M-V": 1.52, "PBE0-D3(BJ)": 1.38, "r²SCAN-D4": 1.22, "B2GP-PLYP-D3(BJ)": 1.41, "CCSD(T)": 1.39}], "agreement": {"margin": 0.05, "all methods": {"on_each_member's_sign": {"agree": 3, "disagree": 0}, "on_each_pair's_order": {"agree": 3, "disagree": 0}}, "PBE0-D3(BJ) against ωB97M-V": {"on_each_member's_sign": {"agree": 3, "disagree": 0}, "on_each_pair's_order": {"agree": 3, "disagree": 0}, "mean_difference": -0.0267, "mean_absolute_difference_as_percent_of_the_mean_size": 5.8, "mean_absolute_difference_in_changes_between_members_as_percent_of_their_mean_size": 23.1}, "r²SCAN-D4 against ωB97M-V": {"on_each_member's_sign": {"agree": 3, "disagree": 0}, "on_each_pair's_order": {"agree": 3, "disagree": 0}, "mean_difference": -0.153, "mean_absolute_difference_as_percent_of_the_mean_size": 10.2, "mean_absolute_difference_in_changes_between_members_as_percent_of_their_mean_size": 31.6}, "B2GP-PLYP-D3(BJ) against ωB97M-V": {"on_each_member's_sign": {"agree": 3, "disagree": 0}, "on_each_pair's_order": {"agree": 3, "disagree": 0}, "mean_difference": -0.03, "mean_absolute_difference_as_percent_of_the_mean_size": 4.2, "mean_absolute_difference_in_changes_between_members_as_percent_of_their_mean_size": 16.2}, "CCSD(T) against ωB97M-V": {"on_each_member's_sign": {"agree": 3, "disagree": 0}, "on_each_pair's_order": {"agree": 3, "disagree": 0}, "mean_difference": -0.05, "mean_absolute_difference_as_percent_of_the_mean_size": 5.3, "mean_absolute_difference_in_changes_between_members_as_percent_of_their_mean_size": 17.9}}}]}